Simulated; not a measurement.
{"formula": "PtIn3", "space_group": "Cmcm", "property": "plasma frequency and Fermi velocity", "method": {"name": "r²SCAN", "program": "The DFT code and BoltzTraP2 26.3.1", "known_error": "In our tests on 28 metals, its plasma frequencies missed the measured ones by 13% in the median and were mostly too high, most of all in the magnets Fe and FeSn, at 1.7 and 2.6 times the measured."}, "notes": ["BoltzTraP2 interpolated the bands from 950 irreducible k-points. The sums over the Fermi surface are at 300 K, without spin–orbit coupling. The plasma frequency is Drude's, unscreened. All electrons are taken to have one mean free path λ, which isn't calculated. Correlations that make electrons heavier are left out."], "structure": {"cell": {"a": 4.077, "b": 9.732, "c": 8.695}, "sites": [["Pt", "4c", 0, 0.2196, 0.25], ["In", "4c", 0, 0.9316, 0.25], ["In", "8f", 0, 0.359, 0.5465]], "relaxed_in": "r²SCAN", "starting_structure": "a calculated one from the Alexandria database"}, "values": {"plasma_frequency_eV": 5.22, "rms_fermi_velocity_1e5_m_per_s": 9.67, "resistivity_times_mean_free_path_1e-16_ohm_m2": 18.0, "lowest_plasma_frequency_eV": 4.79, "highest_plasma_frequency_eV": 5.89, "resistivity_times_mean_free_path_along_best_axis_1e-16_ohm_m2": 14.3, "resistivity_times_mean_free_path_along_worst_axis_1e-16_ohm_m2": 21.9}, "ground_state": {"method": "r²SCAN", "program": "dft", "energy_above_hull_meV_per_atom": 51, "magnetic_order": "none"}, "notes_on_the_results": {"notes": ["The plasma frequency is 5.89 eV along a, 4.91 along b and 4.79 along c, with a root mean square of 5.22. On their own k-mesh, these sums have 0.24 states per eV and atom at the Fermi level.", "The resistivity times λ is 14.3 × 10⁻¹⁶ Ω m² along a, 19.6 along b and 21.9 along c, with a harmonic mean of 18.0.", "The remaining notes are on the crystal's structure and ground state.", "The crystal's relaxation began in space group P2_1/m with 8 atoms in the primitive cell, and ended within 0.03 Å of the higher symmetry of space group Cmcm."]}, "run_times": {"this_property": ["r²SCAN single point with band energies, 5 runs (8 atoms, 264 k-points): from 5 s (bands at 138 k-points) to 19 s (bands at 950 k-points) on 16 vCPUs (AMD EPYC), summing to 66 s.", "BoltzTraP2, band interpolation and Boltzmann transport, 3 runs (8 atoms, 6 bands): from 10 s (354 irreducible k-points) to 14 s (950 irreducible k-points) on 4 vCPUs (Intel Xeon), summing to 35 s.", "Together these used 20 vCPU-minutes."]}}